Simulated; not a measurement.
{"formula": "In2TeSe2", "space_group": "I4_1md", "property": "pair of antisites", "of": {"defect": "In and Te on each other's sites", "ends_as": "another defect, in which an exchanged atom lies far from the site that it was given", "charge": 0}, "method": {"name": "r²SCAN+rVV10 supercell, relaxed in a fixed cell", "program": "dft", "known_error": "It wasn't checked against measurement; in our tests larger cells changed it by up to 0.52 eV, and may change it by more where the two atoms aren't neighbours or leave their sites."}, "notes": ["Two nearby atoms of unlike elements, from among In and Te, were exchanged in a supercell of 60 atoms that repeats every 13.4 Å, and all atoms were relaxed in the fixed cell.", "Only the neutral defect was calculated, though in a crystal with a gap a charged one may cost less.", "The values leave out spin–orbit coupling.", "The remaining notes are on the crystal's structure and ground state.", "The gap in r²SCAN+rVV10 is typically 20 to 30% too narrow, by our tests.", "With spin–orbit coupling a gap in r²SCAN+rVV10 is usually too narrow, so it needn't be nearer the real one than the gap without."], "values": {"energy_to_exchange_two_nearby_atoms_eV": 3.73}, "structure": {"cell": {"a": 7.698, "c": 11.441}, "sites": [["In", "8b", 0, 0.2301, 0], ["Te", "4a", 0, 0, 0.5944], ["Se", "8b", 0, 0.2458, 0.2265]], "relaxed_in": "r²SCAN+rVV10", "starting_structure": "a calculated one, made by putting other elements into a structure from the Materials Project or the Crystallography Open Database and relaxing it with the learned potential PET-OMat"}, "ground_state": {"method": "r²SCAN+rVV10", "program": "dft", "energy_above_hull_meV_per_atom": 9, "magnetic_order": "none"}, "notes_on_the_results": {"notes": ["The cheapest pair that stays exchanged is In–Te (4.51 Å), whose exchange takes 3.73 eV.", "The exchanged In ends 2.1 Å from the site that it was given, so the energy is that of what the swap turns into, and not of a plain pair of antisites. The distances that shorten by 0.4 Å or more, to under 3.6 Å, are 1 In–In from 4.16 to 3.05 Å, 2 In–Se from 4.61 to 3.01 Å and 1 In–Te from 4.80 to 3.25 Å. In all, 2 Te, 2 In and 1 Se move by 0.7 to 2.1 Å.", "The crystal's gap in r²SCAN+rVV10 is 1.77 eV, and the swap leaves 2.0 electrons in it, about 0.5 eV above the valence band. Its empty levels lie down to about 0.2 eV under the conduction band, and further filled levels lie up to about 0.2 eV above the valence band.", "A learned potential (PET-OMat) gave DFT its first guesses. It also pushed the atoms around this pair to look for other minima, and the lowest that it reached in that way led DFT to the form that counts. Also relaxed: In–Te (4.51 Å) from its first guess, 0.10 eV higher; In–Te (4.97 Å), 0.72 eV higher. In–Te (2.74 Å) doesn't count, since on relaxing one of the two atoms goes back to its own site. But the exchange of In–Te (2.74 Å) then leaves another defect, with an atom of In 4.2 Å from the nearest In site. That takes only about 2.1 eV, on the relaxation's k-points and with no further check, so the crystal may disorder more easily than its swap suggests."]}, "run_times": {"this_property": ["The learned potential PET-OMat, relaxations of a supercell with an antisite pair, 2 runs (60 atoms): 23 s (1 defect position) and 1.7 min (2 defect positions) on 16 vCPUs (AMD EPYC).", "r²SCAN+rVV10 relaxation in a fixed cell, 6 runs (60 atoms, 4 k-points): from 79 s (8 steps) to 3.0 min (21 steps) on 16 vCPUs (Intel Xeon), summing to 12 min.", "r²SCAN+rVV10 single point, 12 runs (60 atoms): from 44 s to 93 s (both of those: 4 k-points, spin-polarised) on 16 vCPUs (Intel Xeon), summing to 12 min.", "r²SCAN+rVV10 single point, 2 runs (10 atoms): 14 s (24 k-points) and 41 s (48 k-points) on 4 vCPUs (Intel Xeon).", "Together these used 7.0 vCPU-hours.", "Its runs, timed or not, include those on the perfect crystal."]}}